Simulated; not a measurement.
{"property": "core-level binding energies and their shifts (XPS)", "molecule": "SiMe3(NC4H8)", "molecule_name": "trimethyl(pyrrolidino)silane", "structure_from": "One conformer of a single free molecule, which r²SCAN+rVV10 in our DFT code relaxed from the learned potential OrbMol's. Some such vapours are largely dimers, and some of these compounds may never have been made.", "series": ["Core levels of trimethylsilyl compounds, Me3SiX, as free molecules, changing the group X"], "definition": "A binding energy is the energy that takes one electron out of that atom's core shell, with the other electrons relaxed and the nuclei held, as in the main line of an X-ray photoelectron spectrum (XPS). It counts from the vacuum level. A shift is this line less the other, so that a positive one is a higher binding energy. Its initial-state part is the change in the depth of the shell's Kohn–Sham level without a hole, and its final-state part is the rest, which is negative where the hole is better screened. Satellites, multiplets and vibrations are left out.", "method": "Plane-wave PAW DFT in VASP 6.6.1, in r²SCAN, HSE06, RPBE and PBEsol, all on that one structure, with a cutoff of 450 eV, real-space projectors, Gaussian smearing of 0.05 eV and a cube 18 Å wide, with the Coulomb kernel cut off. The PAW files are Si_GW, C, H and N_GW. Each energy is the difference of two self-consistent total energies, with and without the hole (ΔSCF). The hole is spherical and has no spin, and the rest of the core is frozen. The runs have no spin. The electron leaves the molecule. With a hole the bands' fillings are held, with few or no empty bands, so VASP's warnings of too few bands and of their order are expected. The energy is minimised until a step gains under 3 meV, or for at most 40 steps (twice, if those still gain over 30), in PBEsol from the ground state's orbitals, and then in each other functional from the last one's. That aims at the state which grows out of the ground state, though where the hole pulls an empty level down, electrons can drift into it. Charges are Bader's, from critic2, and count the hole's own. They're only a rough guide to a shift, since a hole makes its atom's basin swell, and the border between two atoms of one element moves easily.", "scale": "The calculation gives only differences, so each functional is made to match one measured line of each element, which no shift depends on: Si 2p3/2 at 107.1 eV in SiH4 gas (our estimate from the 107.3 eV that Ozaki et al., 2016 give for Si 2p, which we take for the doublet's centre); C 1s at 290.84 eV in CH4 gas (as given by Wang and Chong, 2025); N 1s at 405.52 eV in NH3 gas (as given by Jana and Herbert, 2023).", "known_errors": "Our lab check was on free molecules. r²SCAN missed 90 measured shifts between two gases or two atoms of one by 0.14 eV on average, or 7% of their mean size (HSE06 by 0.16 eV, RPBE by 0.21 eV and PBEsol by 0.17 eV), and by 0.8 at most, and had the right sign in 86 of the 86 of 0.2 eV or more. That met our own marks. On the molecules by which we chose the PAW files, r²SCAN's shifts differed on average from those of all-electron PySCF, whose whole core relaxes, by 0.18 eV for Si (7%; 6 molecules; 0.11 eV in the final-state part alone), 0.05 eV for C (1%; 10 molecules; 0.03 eV in the final-state part alone) and 0.04 eV for N (1%; 8 molecules; 0.02 eV in the final-state part alone). A line also depends on its structure: bonds 0.02 Å shorter moved one molecule's Hf 4f by 0.22 eV.", "lines": [{"line": "Si 2p3/2", "atom": "Si1", "which_is": "Si bonded to N and 3 C", "atoms_like_it_with_itself": 1, "bond_lengths_ang": {"N": [1.72], "C": [1.87, 1.87, 1.88]}, "binding_energy_eV": {"r²SCAN": 105.7, "HSE06": 105.73, "RPBE": 105.63, "PBEsol": 105.7}, "shifts": [{"from": "free SiH4's Si bonded to 4 H", "eV": {"r²SCAN": -1.4, "HSE06": -1.37, "RPBE": -1.47, "PBEsol": -1.39}, "initial-state_part_in_r²SCAN_eV": -0.73, "final-state_part_in_r²SCAN_eV": -0.67}], "in_r²SCAN": {"bader_charge_without_and_with_the_hole_e": [2.88, 2.17]}}, {"line": "C 1s", "atom": "C2", "which_is": "C bonded to 3 H and Si", "atoms_like_it_with_itself": 3, "bond_lengths_ang": {"H": [1.09, 1.09, 1.09], "Si": [1.87]}, "binding_energy_eV": {"r²SCAN": 289.58, "HSE06": 289.59, "RPBE": 289.55, "PBEsol": 289.63}, "shifts": [{"from": "free CH4's C bonded to 4 H", "eV": {"r²SCAN": -1.26, "HSE06": -1.25, "RPBE": -1.29, "PBEsol": -1.21}, "initial-state_part_in_r²SCAN_eV": -0.33, "final-state_part_in_r²SCAN_eV": -0.93}], "in_r²SCAN": {"bader_charge_without_and_with_the_hole_e": [-0.72, -1.4], "range_of_the_like_atoms'_initial-state_shifts_from_this_one_eV": [-0.05, 0.04]}}, {"line": "C 1s", "atom": "C3", "which_is": "C bonded to 2 H and 2 C", "atoms_like_it_with_itself": 2, "bond_lengths_ang": {"H": [1.09, 1.09], "C": [1.53, 1.53]}, "binding_energy_eV": {"r²SCAN": 290.39, "HSE06": 290.41, "RPBE": 290.35, "PBEsol": 290.46}, "shifts": [{"from": "free CH4's C bonded to 4 H", "eV": {"r²SCAN": -0.45, "HSE06": -0.43, "RPBE": -0.49, "PBEsol": -0.38}, "initial-state_part_in_r²SCAN_eV": 0.45, "final-state_part_in_r²SCAN_eV": -0.9}], "in_r²SCAN": {"bader_charge_without_and_with_the_hole_e": [0.02, -1.09]}}, {"line": "C 1s", "atom": "C4", "which_is": "C bonded to 2 H, N and C", "atoms_like_it_with_itself": 2, "bond_lengths_ang": {"H": [1.09, 1.1], "N": [1.46], "C": [1.53]}, "binding_energy_eV": {"r²SCAN": 291.01, "HSE06": 291.04, "RPBE": 290.94, "PBEsol": 291.04}, "shifts": [{"from": "free CH4's C bonded to 4 H", "eV": {"r²SCAN": 0.17, "HSE06": 0.2, "RPBE": 0.1, "PBEsol": 0.2}, "initial-state_part_in_r²SCAN_eV": 1.12, "final-state_part_in_r²SCAN_eV": -0.95}], "in_r²SCAN": {"bader_charge_without_and_with_the_hole_e": [0.39, -0.74]}}, {"line": "N 1s", "atom": "N5", "which_is": "N bonded to 2 C and Si", "atoms_like_it_with_itself": 1, "bond_lengths_ang": {"C": [1.46, 1.47], "Si": [1.72]}, "binding_energy_eV": {"r²SCAN": 403.34, "HSE06": 403.36, "RPBE": 403.29, "PBEsol": 403.5}, "shifts": [{"from": "free NH3's N bonded to 3 H", "eV": {"r²SCAN": -2.18, "HSE06": -2.16, "RPBE": -2.23, "PBEsol": -2.02}, "initial-state_part_in_r²SCAN_eV": -0.41, "final-state_part_in_r²SCAN_eV": -1.77}], "in_r²SCAN": {"bader_charge_without_and_with_the_hole_e": [-1.52, -1.3]}}], "agreement_of_the_functionals": {"shifts_whose_sign_they_agree_on": 4, "shifts_whose_sign_they_disagree_on": 0, "other_shifts_within_0.1_eV_of_zero_in_one_or_more": 1, "their_mean_span": "0.12 eV, or 11% of the shifts' mean size"}, "structure": {"about": "In Å. The atoms with lines are numbered.", "atoms": ["Si1 0.00 0.00 0.00", "C2 -0.51 -1.49 -1.01", "C3 -1.52 3.58 -1.07", "C4 -0.42 2.75 -0.41", "N5 -0.86 1.37 -0.60", "C 1.83 0.34 -0.17", "H 2.14 1.19 0.44", "H 2.41 -0.52 0.16", "H 2.10 0.56 -1.21", "C -0.39 -0.34 1.81", "H -0.11 0.51 2.44", "H -1.45 -0.53 1.96", "H 0.15 -1.22 2.17", "H 0.01 -2.39 -0.66", "H -1.58 -1.68 -0.93", "H -0.27 -1.35 -2.06", "C -2.77 2.78 -0.71", "C -2.30 1.33 -0.87", "H -3.04 2.98 0.33", "H -3.63 3.01 -1.34", "H -1.37 3.58 -2.16", "H -1.54 4.61 -0.72", "H 0.56 2.92 -0.87", "H -0.33 3.03 0.65", "H -2.84 0.67 -0.18", "H -2.50 0.97 -1.88"]}, "run_times": ["the ground state of a molecule in VASP, in PBEsol and then RPBE and then r²SCAN and then HSE06 (26 atoms): 251 s on 16 vCPUs (AMD EPYC).", "a core hole of a molecule in VASP, in PBEsol and then RPBE and then r²SCAN and then HSE06, 5 runs (26 atoms): 245 to 316 s each on 16 vCPUs (AMD EPYC, Intel Xeon)."]}